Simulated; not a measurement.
{"formula": "Ti10NiSb5", "space_group": "I422", "property": "plasma frequency and Fermi velocity", "method": {"name": "r²SCAN", "program": "The DFT code and BoltzTraP2 26.3.1", "known_error": "In our tests on 28 metals, its plasma frequencies missed the measured ones by 13% in the median and were mostly too high, most of all in the magnets Fe and FeSn, at 1.7 and 2.6 times the measured."}, "notes": ["BoltzTraP2 interpolated the bands from 3458 irreducible k-points. The sums over the Fermi surface are at 300 K, without spin–orbit coupling. The plasma frequency is Drude's, unscreened. All electrons are taken to have one mean free path λ, which isn't calculated. Correlations that make electrons heavier are left out."], "values": {"plasma_frequency_eV": 1.95, "rms_fermi_velocity_1e5_m_per_s": 1.95, "resistivity_times_mean_free_path_1e-16_ohm_m2": 27.8, "lowest_plasma_frequency_eV": 1.36, "highest_plasma_frequency_eV": 2.77, "resistivity_times_mean_free_path_along_best_axis_1e-16_ohm_m2": 15.4, "resistivity_times_mean_free_path_along_worst_axis_1e-16_ohm_m2": 46.3}, "structure": {"cell": {"a": 10.461, "c": 5.193}, "sites": [["Ti", "4c", 0, 0.5, 0], ["Ti", "16k", 0.0755, 0.2193, 0.2415], ["Ni", "2a", 0, 0, 0], ["Sb", "2b", 0, 0, 0.5], ["Sb", "8j", 0.1635, 0.6635, 0.25]], "relaxed_in": "r²SCAN", "starting_structure": "a calculated one, made by putting other elements into a structure from the Materials Project or the Crystallography Open Database and relaxing it with the learned potential PET-OMat"}, "ground_state": {"method": "r²SCAN", "program": "dft", "energy_above_hull_meV_per_atom": 0, "magnetic_order": "none"}, "notes_on_the_results": {"notes": ["The plasma frequency is 1.36 eV in the ab plane and 2.77 along c, with a root mean square of 1.95. On their own k-mesh, these sums have 0.68 states per eV and atom at the Fermi level.", "The resistivity times λ is 46.3 × 10⁻¹⁶ Ω m² in the ab plane and 15.4 along c, with a harmonic mean of 27.8."]}, "run_times": {"this_property": ["r²SCAN single point with band energies, 14 runs (16 atoms, 160 k-points): from 17 s (bands at 42 k-points) to 2.4 min (bands at 1,153 k-points) on 16 vCPUs, summing to 18 min.", "BoltzTraP2, band interpolation and Boltzmann transport, 5 runs (16 atoms, 12 bands): from 4 s (42 irreducible k-points) to 15 s (1,292 irreducible k-points) on 4 vCPUs (AMD EPYC), summing to 32 s.", "BoltzTraP2, band interpolation and Boltzmann transport (16 atoms, 12 bands, 3,458 irreducible k-points): 78 s on 32 vCPUs (AMD EPYC).", "Together these used 5.5 vCPU-hours."]}}